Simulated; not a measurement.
{"series": "SiH2I2* → SiHI2* + H* on C54-TiSi₂(111)", "what_changes": "the layer that covers the face", "about": "These values are gathered from the members' own records, and the series may have further members that aren't given here. A pair of members is compared in the methods that have both. The methods disagree on it if two put it in opposite orders, each by more than any stated margin, and it's otherwise too close to tell if one is within that margin. Signs are counted likewise. A percentage is null where the mean size is within the margin. Agreement between methods doesn't show that they're right.", "quantities": [{"quantity": "the top above the free molecule, in eV", "methods_and_checks": ["Plane-wave PAW DFT. rev-vdW-DF2 made the structures and vibrations, from starts that learned potentials proposed, and r²SCAN+rVV10, optB88-vdW and RPBE are single points on those structures. optB88-vdW is close kin to rev-vdW-DF2, so their agreement shows little. RPBE has no dispersion, so it binds large fragments too weakly, to the slab and to each other. A star marks what is adsorbed. Energies are electronic, with no zero-point energy unless they say so. PET-MAD ran with D3 dispersion. A covered cell keeps its whole layer, and no barrier to getting through that is counted. Against 15 barriers of small molecules on Ru, Rh, Ir and NiAl, derived from measurements (three are those of functionals that match molecular beams, one of them RPBE), the mean absolute error was 0.41 eV (46% of the mean size) in rev-vdW-DF2, 0.50 (55%) in r²SCAN+rVV10, 0.35 (39%) in optB88-vdW and 0.16 (18%) in RPBE. On average rev-vdW-DF2 put the 7 from the gas 0.56 eV (77%) too low, the 5 splittings on the surface 0.29 eV (31%) too low and the 3 recombinations 0.28 eV (22%) too high. In rev-vdW-DF2, 29 differences between them of over 0.2 eV (0.87 on average) were 58% off, and 86% had the right sign. So rev-vdW-DF2 missed our pass mark (0.2 eV and 25%, with differences under 50% off and 85% right in sign). RPBE met it. Trends between faces are barely tested. No measured case had a halogen, a precursor or a large ligand, or was on Mo or a silicide. That check is of clean faces. Among spectators only two values were checked, water's binding among O on Ru and CO's barrier to burning among O on Rh (with 0.44 of a layer, against the measured 0.5), and the mean absolute error was 0.18 eV (20% of the mean size) in rev-vdW-DF2, 0.33 (37%) in r²SCAN+rVV10, 0.18 (21%) in optB88-vdW and 0.27 (30%) in RPBE. These are too few for a pass."], "members": [{"member": "C6H6*, 3 in the cell, or 1.7 a nm² (C6H6 is benzene, C6H6)", "note": "The Si–H distance is already 1.97 Å in the minimum before this saddle, which is past what counts as a bond. Its own record lists doubts.", "rev-vdW-DF2": -1.05, "r²SCAN+rVV10": -0.93, "optB88-vdW": -1.09, "RPBE": 0.24}, {"member": "N(CH3)2*, 5 in the cell, or 3.7 a nm²", "note": "Its own record lists doubts.", "rev-vdW-DF2": 0.57, "r²SCAN+rVV10": 0.66, "optB88-vdW": 0.43, "RPBE": 1.67}, {"member": "(Cp)*, 7 in the cell, or 3.9 a nm² (Cp is cyclopentadienyl, C5H5)", "note": "On the lowest proposed path DFT couldn't converge this step's saddle, so the barrier is only an estimate, which may be too high or too low. Its own record lists doubts. ", "rev-vdW-DF2": 0.6, "r²SCAN+rVV10": 0.71, "optB88-vdW": 0.73, "RPBE": 2.38}, {"member": "CH3CH(CH3)O*, 6 in the cell, or 4.4 a nm²", "note": "Its own record lists doubts. ", "r²SCAN+rVV10": 1.92, "optB88-vdW": 1.62, "RPBE": 3.75}, {"member": "I*, 8 in the cell, or 5.9 a nm²", "note": "On the lowest proposed path DFT couldn't converge this step's saddle, so the barrier is only an estimate, which may be too high or too low. Its own record lists doubts. ", "rev-vdW-DF2": 0.73, "r²SCAN+rVV10": 0.88, "RPBE": 2.37}, {"member": "Br*, 12 in the cell, or 8.8 a nm²", "note": "Its own record lists doubts. ", "r²SCAN+rVV10": 1.79, "optB88-vdW": 1.57, "RPBE": 3.01}, {"member": "Si*, 12 in the cell, or 8.8 a nm²", "rev-vdW-DF2": 0.25, "r²SCAN+rVV10": 0.35, "optB88-vdW": 0.21, "RPBE": 1.29}, {"member": "F*, 21 in the cell, or 15.4 a nm²", "note": "Its own record lists doubts. ", "r²SCAN+rVV10": 0.81, "optB88-vdW": 0.67, "RPBE": 1.56}]}]}